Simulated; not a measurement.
{"formula": "Y3ScSb2", "space_group": "Ibam", "property": "electric field gradients and quadrupole couplings", "method": {"name": "r²SCAN+rVV10", "program": "dft", "known_error": "In our tests on 74 crystals, none a known magnet or with a U, 83 quadrupole couplings lay typically 10% from the measured ones, but small ones can be far off, and in four salts with nearly degenerate d orbitals Fe's Mössbauer splittings were mostly 1.6 to 3 times too large."}, "notes": ["The gradients are for atoms at rest. Vzz is the tensor's principal value of largest size. A coupling is the size of eQVzz/h, for the isotope's tabulated quadrupole moment Q (Stone, IAEA, INDC(NDS)-0833, 2021). A site's number counts its element's sites in the structure's order.", "Spin–orbit coupling is left out, which can move the gradients at and beside Sb. In our tests it moved some heavy elements' by next to nothing, and Bi's in Bi₂Se₃ by over half.", "The gradients are those of the magnetic state, whose order, uneven filling of the orbitals or slight distortion can give a site a gradient or an asymmetry that the structure's symmetry forbids. Where it makes a site's atoms differ, the largest is given. An NQR line leaves out the hyperfine field of that order, which would split it."], "caution": "Some of these results are doubtful; see the notes after them.", "values": {"sites": {"Y1": {"Vzz_1e21_V_per_m2": -4.06, "asymmetry": 0.94}, "Y2": {"Vzz_1e21_V_per_m2": -5.38, "asymmetry": 0.03}, "Sc": {"Vzz_1e21_V_per_m2": 0.42, "asymmetry": 0.81, "isotope": "45Sc", "quadrupole_coupling_size_MHz": 2.25, "highest_NQR_line_MHz": 0.448}, "Sb": {"Vzz_1e21_V_per_m2": 3.05, "asymmetry": 0.59, "Vzz_axis": "at 33° to its shortest bond (to Y)", "isotope": "121Sb", "quadrupole_coupling_size_MHz": 40.1, "highest_NQR_line_MHz": 11.3}}}, "structure": {"cell": {"a": 6.209, "b": 16.628, "c": 6.217}, "sites": [["Y", "4a", 0, 0, 0.25], ["Y", "8j", 0.2497, 0.1756, 0], ["Sc", "4b", 0.5, 0, 0.25], ["Sb", "8j", 0.2442, 0.3635, 0]], "relaxed_in": "r²SCAN+rVV10", "starting_structure": "a calculated one from the Alexandria database"}, "ground_state": {"method": "r²SCAN+rVV10", "program": "dft", "energy_above_hull_meV_per_atom": 13, "magnetic_order": "ferromagnetic", "kind_of_order_is_decided_in_this_method": false}, "notes_on_the_results": {"notes": ["By Löwdin's projections, Sb's p orbital along the axis of Vzz holds 1.32 electrons, and the two across it 1.32 each on average. These counts move charge from anions to cations, so they compare only between sites with like neighbours, and to about 0.03 electron. In our tests an imbalance of under 0.2 electron followed the gradient poorly.", "At Y1, Y2 and Sc, a coarser mesh of k-points may change the gradient by up to a quarter, or by 0.04 × 10²¹ V/m² where it is small.", "Where the asymmetry is near 1, Vzz's sign and axis say little.", "The remaining notes are on the crystal's structure and ground state.", "The magnetic order is undecided, since the lowest states are too close to rank with confidence. DFT often gives a metal weak moments that the real one lacks, so this one's may not be real."]}, "run_times": {"this_property": ["r²SCAN+rVV10 single point with electric field gradients, 2 runs (12 atoms, spin-polarised): 60 s (256 k-points) and 70 s (576 k-points) on 16 vCPUs (AMD EPYC).", "r²SCAN+rVV10 single point (12 atoms, 256 k-points, spin-polarised): 34 s on 16 vCPUs (AMD EPYC).", "Together these used 44 vCPU-minutes."]}}